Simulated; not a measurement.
{"formula": "V2Se9", "space_group": "C2/c", "property": "relaxed structure and formation energy", "method": {"name": "r²SCAN+rVV10", "program": "dft", "known_error": "On crystals of molecules or chains in our tests, it missed measured formation enthalpies by 0.07 eV per atom and volumes by 3% on average. Its competing phases and elements may have used any of our builds. Put on one zero, their energies agreed within 0.13 meV per atom in nine of ten, but about one magnetic run in fifty ended in another state."}, "notes": ["The hull is built from a list of measured and predicted phases of these elements, in the same method. Most of those were relaxed by a learned potential and then loosely by DFT, which in a few left the potential's cell as it was.", "In our tests the cohesive energies of 22 transition metals missed by 0.4 eV per atom on average, and a compound carries its elements' errors in proportion.", "A label such as Se1 counts that element's sites, in the structure's order.", "The formation energy is relative to bcc V and trigonal Se.", "Its gap is called direct or indirect in the zone of the magnetic cell, which is twice as large as the crystal's primitive cell and folds its bands.", "Without a U, the gap in r²SCAN+rVV10 of a compound with moments on an open d shell can be several times too narrow.", "r²SCAN+rVV10 can choose the wrong magnetic order, or give one to a crystal that really has none."], "caution": "Some of these results are doubtful; see the notes after them.", "structure": {"cell": {"a": 10.705, "b": 12.461, "c": 8.146, "beta": 94.73}, "sites": [["V", "8f", 0.126, 0.2328, 0.4117], ["Se", "4e", 0, 0.0852, 0.25], ["Se", "8f", 0.0599, 0.1512, 0.9609], ["Se", "8f", 0.1011, 0.3109, 0.1093], ["Se", "8f", 0.1658, 0.341, 0.676], ["Se", "8f", 0.2396, 0.4139, 0.4441]], "relaxed_in": "r²SCAN+rVV10", "before_relaxation": {"source": "a guess, made by putting other elements into another crystal's structure, and relaxing or resizing it with learned potentials", "space_group": "P-1", "cell": {"a": 8.593, "b": 8.65, "c": 8.697, "alpha": 102.64, "beta": 97.12, "gamma": 95.42}, "sites": [["V", "2i", 0.0806, 0.1381, 0.1015], ["V", "2i", 0.4101, 0.4072, 0.3617], ["Se", "2i", 0.0407, 0.6156, 0.774], ["Se", "2i", 0.0863, 0.8609, 0.158], ["Se", "2i", 0.1289, 0.284, 0.4037], ["Se", "2i", 0.1448, 0.0286, 0.8271], ["Se", "2i", 0.2212, 0.4221, 0.1071], ["Se", "2i", 0.3262, 0.657, 0.5223], ["Se", "2i", 0.385, 0.118, 0.1765], ["Se", "2i", 0.4671, 0.3107, 0.6166], ["Se", "2i", 0.4977, 0.6641, 0.9082]]}}, "values": {"formation_energy_eV_per_atom": -0.472, "energy_above_hull_meV_per_atom": 0, "cohesive_energy_eV_per_atom": 3.58, "band_gap_eV": 0.89, "gap_is_direct": false, "least_direct_gap_eV": 0.93, "density_g_per_cm3": 4.98, "volume_Å3_per_atom": 24.61, "magnetic_order": "antiferromagnetic", "kind_of_order_is_decided_in_this_method": true, "net_moment_μB_per_formula_unit": 0.0, "dimensions_of_bonding": 1, "is_polar": false, "nearest_neighbours_Å": {"Se–Se": 2.29, "V–Se": 2.53}, "neighbours": {"V": "8 Se at 2.53 to 2.64 Å and 1 V at 2.94 Å", "Se1": "2 V at 2.58 Å and 2 Se at 2.62 Å", "Se2": "2 Se at 2.35 and 2.62 Å and 1 V at 2.53 Å", "Se3": "1 Se at 2.35 Å and 2 V at 2.61 and 2.64 Å", "Se4": "1 Se at 2.29 Å and 2 V at 2.55 and 2.57 Å", "Se5": "1 Se at 2.29 Å and 2 V at 2.55 and 2.57 Å"}, "lowest_mixture_of_other_formulas": [{"formula": "Se", "share_of_atoms": 0.527}, {"formula": "V5Se8", "space_group": "C2/m", "share_of_atoms": 0.473, "formation_energy_eV_per_atom": -0.987, "structure_is_from": "the Materials Project"}], "energy_above_that_mixture_meV_per_atom": -5}, "notes_on_the_results": {"notes": ["DFT reaches this structure both by itself and after a learned potential has taken the relaxation's first steps. No distortion of lower symmetry was looked for, except any that an order of spins or orbitals brings, so the crystal may be unstable against one.", "The crystal's relaxation began in space group P-1 with 22 atoms in the primitive cell, and ended within 0.03 Å of the higher symmetry of space group C2/c.", "Through its 8 Se, V shares faces with 2 V.", "The strongest bonds, judged by their lengths, form chains, and the shortest contact between those is Se–Se at 3.44 Å.", "Another structure of this formula, one built by analogy with a form of Nb₂Se₉, in space group P-1, is level with the crystal, and has nearly the same volume."]}, "run_times": {"relaxation_and_ground_state": ["The learned potential PET-OMat, first guess at the structure, which DFT may not use (22 atoms): 10 s on 4 vCPUs (Intel Xeon).", "r²SCAN+rVV10 single point, 56 runs: from 11 s (22 atoms, 48 k-points, light settings) to 1.8 min (22 atoms, 90 k-points, spin-polarised, light settings) on 16 vCPUs (AMD EPYC), summing to 34 min.", "r²SCAN+rVV10 relaxation, 20 runs: from 31 s (22 atoms, 3×3×3 k-mesh, 8 steps) to 4.1 min (44 atoms, 24 k-points, spin-polarised, 11 steps) on 16 vCPUs (AMD EPYC), summing to 39 min.", "r²SCAN+rVV10 single point, 2 runs (22 atoms, 36 k-points, spin-polarised, light settings): 2.1 to 2.4 min each on 16 vCPUs (AMD EPYC).", "r²SCAN+rVV10 single point with band energies, 3 runs (44 atoms, 48 k-points, spin-polarised): from 2.4 min (bands at 30 k-points) to 4.9 min (bands at 108 k-points) on 16 vCPUs (AMD EPYC), summing to 11 min.", "Together these used 24 vCPU-hours."]}}